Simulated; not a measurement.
{"formula": "K3BiTe3", "space_group": "P2_13", "property": "refractive index and optical absorption", "method": {"name": "r²SCAN+rVV10 by independent particles, moved to HSE06's gap, without excitons, local fields, phonons or spin–orbit coupling", "program": "dft", "known_error": "In our tests on 54 crystals with direct gaps over 1.2 eV, it missed the refractive index measured below the gap by 3% on average, while Abbe numbers were about a quarter too high, and absorption near the edge was often only half the measured."}, "notes": ["If p, d or f levels of Bi and Te form a band edge, spin–orbit coupling mixes them, which can brighten a weak or forbidden transition, though not one that parity forbids.", "The onsets share the error of HSE06's gap. In our tests on 56 compounds of Tl, Pb or Bi, HSE06 without spin–orbit coupling missed the measured gap by 0.5 eV on average, and was usually too wide.", "Coordinates of k are in the reciprocal axes of the conventional cell.", "The remaining notes are on the crystal's structure and ground state.", "Without spin–orbit coupling, the gap in r²SCAN+rVV10 of a compound of Pb, Bi or Po can be far wider than the real one, as it is in PbTe and Bi₂Te₃.", "With spin–orbit coupling a gap in r²SCAN+rVV10 is usually too narrow, so it needn't be nearer the real one than the gap without."], "caution": "Some of these results are doubtful; see the notes after them.", "structure": {"cell": {"a": 10.274}, "sites": [["K", "4a", 0.0737, 0.0737, 0.0737], ["K", "4a", 0.319, 0.319, 0.319], ["K", "4a", 0.8287, 0.8287, 0.8287], ["Bi", "4a", 0.5385, 0.5385, 0.5385], ["Te", "12b", 0.0014, 0.729, 0.1196]], "relaxed_in": "r²SCAN+rVV10", "starting_structure": "a measured one from the Crystallography Open Database"}, "values": {"refractive_index_at_long_wavelengths": 2.45, "electronic_permittivity": 6.0, "refractive_index_at_589_nm": 3.06, "abbe_number": null, "onset_of_direct_absorption_at_1_per_μm_eV": 2.19, "onset_above_band_gap_eV": 0.04, "onset_of_direct_absorption_at_10_per_μm_eV": 2.3, "direct_absorption_at_589_nm_per_μm": 0, "efficiency_of_an_ideal_solar_cell_0.5_μm_thick_by_direct_absorption_percent": 18.4}, "ground_state": {"method": "r²SCAN+rVV10", "program": "dft", "energy_above_hull_meV_per_atom": 0, "magnetic_order": "none"}, "notes_on_the_results": {"notes": ["Every transition is moved up by 0.40 eV, which makes the least direct gap 2.17 eV, as in HSE06. The band gap in HSE06 is 2.15 eV, and without phonons nothing is absorbed between the two.", "The transition across r²SCAN+rVV10's least direct gap, at a point near k = (0.17, 0.17, 0.17), is weak: its Kane energy 2|p|²/m is 0.04 eV, as a mean over polarisations. The first transition at that point whose mean Kane energy is 1 eV or more lies 0.87 eV higher.", "Up to 9 eV, the mean ε₂, smoothed by 0.1 eV, has peaks of 6.8 at 2.5 eV, 6.4 at 3.1 eV, 5.5 at 4.4 eV and 8.7 at 5.8 eV.", "The index doesn't rise from 656 nm to 486, where it is 2.82 and 2.66, so it has no Abbe number.", "Sunlight (AM1.5G) offers 11.6 mA/cm² above the band gap of 2.15 eV, of which a film 500 nm thick on a mirror, with no reflection at its front, absorbs 10.8. With only the radiative loss of a perfect absorber with that gap, a film's efficiency would be 18.4%.", "Spin–orbit coupling, which is left out, narrows the least direct gap by 0.42 eV, and may move the onsets by as much. The absorption at 589 nm could then be much stronger. A solar cell's efficiency could be far from this one.", "The remaining notes are on the crystal's structure and ground state.", "The ground state's band edges weren't searched for again with spin–orbit coupling, so its gap with that may be too wide."]}, "run_times": {"this_property": ["HSE06 single point with band energies (28 atoms, 2×2×2 k-mesh, bands at 3 k-points): 2.1 min on 32 vCPUs (AMD EPYC).", "r²SCAN+rVV10 single point with independent-particle optics (28 atoms, 3×3×3 k-mesh, 361 bands, k·p interpolation between the k-points): 2.6 min on 4 vCPUs (AMD EPYC).", "r²SCAN+rVV10 single point with independent-particle optics (28 atoms, 3×3×3 k-mesh, 1 k-point for the optics, 59 empty bands): 45 s on 16 vCPUs (AMD EPYC).", "Together these used 90 vCPU-minutes."]}}